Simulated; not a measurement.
{"formula": "MnRhTiTe4", "space_group": "P1", "property": "band gap", "method": {"name": "HSE06, without phonons or spin–orbit coupling", "program": "dft", "known_error": "In our tests HSE06 left no gap in two magnets that are measured to have one of about 1 eV or more."}, "notes": ["The calculation keeps the crystal's symmetry, so it could miss a gap that needs orbitals or charges to order, or atoms to pair.", "Spin–orbit coupling, which is left out, can open a gap in a partly filled 4d or 5d shell.", "The remaining notes are on the crystal's structure and ground state.", "r²SCAN can give a metal moments that are too large, or that the real one lacks, and can choose the wrong order."], "caution": "Some of these results are doubtful; see the notes after them.", "values": {"band_gap_eV": 0.0}, "structure": {"cell": {"a": 6.717, "b": 7.525, "c": 7.854, "alpha": 74.72, "beta": 89.91, "gamma": 64.64}, "sites": [["Mn", "1a", 0, 0, 0], ["Mn", "1a", 0.0171, 0.9841, 0.5147], ["Rh", "1a", 0.7116, 0.5052, 0.3778], ["Rh", "1a", 0.7239, 0.5083, 0.8788], ["Ti", "1a", 0.3153, 0.4912, 0.15], ["Ti", "1a", 0.3147, 0.4931, 0.6123], ["Te", "1a", 0.0163, 0.2817, 0.1874], ["Te", "1a", 0.016, 0.2872, 0.6798], ["Te", "1a", 0.4749, 0.7666, 0.0625], ["Te", "1a", 0.48, 0.7642, 0.5645], ["Te", "1a", 0.5453, 0.24, 0.9443], ["Te", "1a", 0.5647, 0.2137, 0.4516], ["Te", "1a", 0.9735, 0.7163, 0.3236], ["Te", "1a", 0.9935, 0.7039, 0.8306]], "relaxed_in": "r²SCAN", "starting_structure": "a calculated one from the Open Quantum Materials Database"}, "ground_state": {"method": "r²SCAN", "program": "dft", "energy_above_hull_meV_per_atom": 79, "band_gap_eV": 0.0, "band_gap_with_spin_orbit_eV": 0.0, "magnetic_order": "ferrimagnetic", "kind_of_order_is_decided_in_this_method": false}, "notes_on_the_results": {"notes": ["It isn't counted as a half-metal in HSE06: the minority spin has a gap of 0.14 eV, but the Fermi level lies at or beyond its upper edge.", "HSE06's state is the lower of two that were found with the d or f orbitals filled differently, by 2 meV per atom.", "The remaining notes are on the crystal's structure and ground state.", "The crystal's relaxation began in space group Cm with 7 atoms in the primitive cell, and didn't keep that symmetry.", "The magnetic order is undecided, since the lowest states are too close to rank with confidence."]}, "run_times": {"this_property": ["HSE06 single point with band energies, 2 runs (14 atoms, 48 k-points, bands at 14 k-points, spin-polarised): 2.8 to 2.9 min each on 32 vCPUs (AMD EPYC).", "PBEsol+U single point, 6 runs (14 atoms, 8 k-points, spin-polarised): 18 to 25 s each on 4 vCPUs (AMD EPYC), summing to 2.2 min.", "PBEsol+U search for the lowest filling of the orbitals (14 atoms, 8 k-points, spin-polarised, light settings): 2.9 min on 4 vCPUs (AMD EPYC).", "Together these used 3.4 vCPU-hours."]}}